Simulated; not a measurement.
{"formula": "Na2Ga2GeO6", "space_group": "C2/m", "property": "point defect", "of": {"defect": "Mg on Na's site"}, "method": {"name": "HSE06 supercell at one k-point, with the atoms held where r²SCAN left them after a search in PBEsol, and corrected for its size", "program": "VASP 6.6.1, with our DFT code for the band gap and the permittivities, and pydefect 0.10.1 for the correction"}, "notes": ["Charges from +1 to −1 were calculated, in a supercell of 88 atoms whose images lie 10.1 Å apart. There, at one mean-value k-point, away from Γ, VASP relaxed eleven defect structures with PBEsol, and then, with r²SCAN, the best at each charge that the defect held. A relaxation stops, often at its first step in the second functional, once it is predicted to gain under 4 meV more in the first or 8 meV in the second, and that gain is counted. One that runs out of steps may have up to 50 meV left. The size correction (after Kumagai and Oba) uses a static permittivity of 5.2 to 11.1 by axis.", "Only the nearest neighbours are listed, so longer bonds may be left out.", "The remaining notes are on the crystal's structure and ground state.", "The gap in r²SCAN is typically 20 to 30% too narrow, by our tests."], "caution": "Some of these results are doubtful; see the notes after them.", "structure": {"cell": {"a": 5.074, "b": 8.725, "c": 5.719, "beta": 107.57}, "sites": [["Na", "4g", 0, 0.1696, 0], ["Ga", "4h", 0, 0.3344, 0.5], ["Ge", "2c", 0, 0, 0.5], ["O", "4i", 0.254, 0, 0.3145], ["O", "8j", 0.222, 0.1626, 0.6887]], "relaxed_in": "r²SCAN", "starting_structure": "a calculated one from the Alexandria database"}, "values": {"host_band_gap_eV": 5.15, "stable_charges": [1, 0], "further_charges_may_be_stable": true, "transition_levels": [{"charges": "+1/0", "above_valence_band_eV": 5.08, "below_conduction_band_eV": 0.07, "kind": "shallow donor"}]}, "ground_state": {"method": "r²SCAN", "program": "our DFT code", "energy_above_hull_meV_per_atom": 12, "magnetic_order": "none"}, "notes_on_the_results": {"notes": ["VASP then ran HSE06 on three of the defect's structures and on the perfect cell, with the atoms held. Those are the states that were stable in r²SCAN or might become so, and the hybrid hasn't tested any other charge. The valence-band top is the perfect cell's highest level, moved by r²SCAN's step from its k-point to the true top, and the gap of 5.2 eV is HSE06's by our DFT code.", "As the Fermi level rises through the gap, the defect's charge goes from +1 to 0. (+1/0) is shallow: no deeper state of its electron was found, and a hydrogen-like model with a calculated band mass of 0.36 free-electron masses binds it by roughly 0.066 eV. No negative state was found to be stable in the gap (but no starting structure put a second electron into the first one's distortion).", "Counting from the valence-band top, the study from r²SCAN's energies, in the same gap, has (+1/0) at 5.03 eV. That study's energy at a charge of 0 isn't plain r²SCAN's, whose self-interaction tends to spread a carrier. The trapped electron's energy is taken from its orbital, as calculated in the same structure without that carrier. Not all of that study's levels are settled.", "At a charge of +1, it has 6 O at 2.22 to 2.27 Å and 2 Na at 3.01 Å, where Na had 6 O at 2.38 to 2.41 Å and 2 Na at 2.90 Å.", "At a charge of −1 the extra electrons spread widely from each of the search's usual starting structures that settled in PBEsol, whose conduction band lies too low. So four distorted starting structures were relaxed again at a k-point where that band lies 1.20 eV higher. The lowest structure that kept those electrons localised was relaxed in r²SCAN at the usual k-point, and kept them there too.", "A shallow level's depth isn't the hybrid's own, since the model takes its mass and permittivity from the study in r²SCAN. HSE06 often makes so wide a gap too narrow, by a few tenths of an eV or, in the widest, by over 2 eV, so levels may lie further from one edge or both than is given, and one just inside the true gap may be missed."], "on_the_method": {"known_error": "Twenty donors' levels were 0.13 eV from measured ones on average, but the eight deeper than 0.1 eV were 0.3 off and the worst 1.2."}}, "run_times": {"this_property": ["Our DFT code, r²SCAN single point (11 atoms, 84 k-points): 10 s on 4 vCPUs (Intel Xeon).", "Our DFT code, HSE06 single point with band energies (11 atoms, 45 k-points, bands at 3 k-points): 18 s on 16 vCPUs (AMD EPYC).", "Our DFT code, r²SCAN single point with band energies (11 atoms, 180 k-points, bands at 4 k-points): 20 s on 4 vCPUs (Intel Xeon).", "Our DFT code, r²SCAN DFPT Γ-point phonons, permittivity and Born charges with their ground state (11 atoms, 84 k-points, further k-points of its own for the field's response): 32 s on 16 vCPUs (Intel Xeon).", "pydefect, finite-size charge corrections, 16 runs: 2 to 4 s each on 4 vCPUs, summing to 45 s.", "Its runs, timed or not, include those on the perfect crystal, and the semilocal search for the defect's structures."]}}